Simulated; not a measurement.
{"subject": "Segregation of Ti in place of Co to the Σ5 (310)[001] symmetric tilt boundary of CoSi2 (fluorite)", "series": ["Guests in place of Co at the Σ5 (310)[001] symmetric tilt boundary of CoSi2 (fluorite), in which the guest changes", "Ti in place of Co at the grain boundaries of CoSi2 (fluorite), in which the boundary changes"], "method": "Plane-wave PAW r²SCAN, at a cutoff of 510 eV, with no spin–orbit coupling, zero-point energy or entropy. The periodic cell has 174 sites and one guest for every 0.89 nm² of the boundary, 8.4 Å from its images. Its size is fixed, and its second boundary, whose atoms are held, is 12.4 Å away. The learned potential PET-MAD proposed forms at the boundary from 78 starts. r²SCAN relaxed 8 of those forms, mostly the likeliest to be lowest. The perfect crystal, in a cell of 96 sites, was searched likewise. Throughout, the perfect crystal included, the guest replaces one Co atom. It may prefer another sort of site, which isn't compared here. A guest beside a vacancy wasn't tried, and a large one may lie lower there. Relaxations ran to 0.015 eV/Å, looser than the program's default, on 4 k-points with a Gaussian smearing of 0.25 eV. Each energy is a single point on 26 k-points, at a smearing of 0.15 eV, with a search for lower electronic states, extrapolated to no smearing. In those the program solves a few k-points and interpolates to the rest, which isn't its default, and the search's trials take a coarser mesh. The other cells' meshes are about as dense. The other methods are such single points on r²SCAN's lowest structures, scaled to their own volume of CoSi2: PBEsol (390 eV, lengths × 0.9993) and RPBE (390 eV, lengths × 1.0144). Neighbours are an element's atoms up to 1.25 times as far as its nearest. A segregation energy is a form's energy less that of the guest's lowest form in the perfect crystal, so a negative one means that the boundary binds it. The perfect crystal's lowest form was also relaxed in r²SCAN in a cell of 324 sites. That changes its lowest energy by -0.12 eV in r²SCAN, and the segregation energies count from there. PBEsol and RPBE take r²SCAN's change. Whether the guest would dissolve or precipitate isn't tested.", "known_errors": "In our tests on 6 cases in conducting compounds, twice the area moved the lowest segregation energy by 0.03 eV on average (3% of the mean size, and at most 0.05 eV), and the change in the work of separation by 0.02 eV on average (2% of the mean size, and at most 0.03 eV). Harder searches on other potentials found a form over 0.05 eV lower, in the bulk or at the boundary, in 1 of 20 random cases, and on the faces in 1 of 20. The wider cells were of NiAl, RuAl and TiN, the searches were in those, ZrN and TaN, and neither had a silicide or an antisite. ", "lab_check": "Too few measurements could be compared to pass or fail our segregation energies in conducting compounds. Against the only one, a loosely measured free energy in NiAl, r²SCAN bound the guest too strongly, by 438% of the measured size.", "clean_boundary": {"method": "r²SCAN", "crystal": "fluorite", "sigma": 5, "disorientation_deg": 36.87, "energy_J_m2": 1.29, "excess_volume_A": 0.22, "work_of_separation_J_m2": 3.41, "roomiest_hole_radius_A": 2.49, "roomiest_hole_radius_in_the_bulk_A": 2.3, "repeat_in_coincidence_cells": 2, "found_by": "A search of 6,984 trials on interatomic potentials, ranked by the learned PET-MAD, varied the grains' slide, the boundary's number of atoms and its repeat, at the crystal's composition. r²SCAN relaxed the lowest candidates, and this is the lowest of those that ended soundly, or the simplest that ties with it. Another form lies within 3% of its energy."}, "doubts": ["Some of these results are doubtful; see the notes after them."], "in_the_perfect_crystal": [{"form": "off its site, with one Co site left empty 2.7 Å away", "r²SCAN": {"site_without_the_guest": {"neighbours": "8 Si at a mean 2.30 Å", "Voronoi_volume_A3": 10.6}, "guest_off_that_site_A": 2.69, "guest_to_neighbours_A": {"Si": [2.46, 2.46, 2.46, 2.46, 2.47, 2.47, 2.47, 2.47], "Co": [2.58, 2.6, 2.61, 2.61, 2.61]}, "guest_Voronoi_volume_A3": 11.0, "largest_move_of_the_host_A": 0.18, "guest_Bader_charge_e": 1.24}}], "at_the_boundary": [{"form": "in place of Co, on the plane (the roomiest site)", "such_places_per_nm2": 1.12, "note": "The guest has parted from the site that it emptied or the atom that it pushed out, so this is two defects.", "r²SCAN": {"site_without_the_guest": {"neighbours": "6 Si at a mean 2.31 Å and 3 Co at a mean 2.86 Å", "Voronoi_volume_A3": 12.8}, "guest_off_that_site_A": 3.05, "guest_to_neighbours_A": {"Si": [2.53, 2.55, 2.55, 2.57, 2.58, 2.58, 2.6, 2.61, 2.68], "Co": [2.72, 2.81, 2.83, 2.84, 2.87]}, "guest_Voronoi_volume_A3": 12.8, "largest_move_of_the_host_A": 0.27, "guest_Bader_charge_e": 1.34, "segregation_energy_eV": -2.42}}, {"form": "off its site, 1.5 Å from the plane, with one Co site (the roomiest) left empty 2.1 Å away", "such_places_per_nm2": 1.12, "r²SCAN": {"site_without_the_guest": {"neighbours": "6 Si at a mean 2.31 Å and 3 Co at a mean 2.86 Å", "Voronoi_volume_A3": 12.8}, "guest_off_that_site_A": 2.13, "guest_to_neighbours_A": {"Si": [2.51, 2.52, 2.53, 2.56, 2.6, 2.62, 2.65, 2.75, 2.79], "Co": [2.67, 2.75, 2.91, 2.91, 3.1]}, "guest_Voronoi_volume_A3": 13.4, "largest_move_of_the_host_A": 0.32, "guest_Bader_charge_e": 1.32, "segregation_energy_eV": -1.92}}, {"form": "in place of Co, 0.2 Å from the plane", "such_places_per_nm2": 1.12, "r²SCAN": {"site_without_the_guest": {"neighbours": "6 Si at a mean 2.44 Å and 4 Co at a mean 2.58 Å", "Voronoi_volume_A3": 12.4}, "guest_to_neighbours_A": {"Si": [2.45, 2.45, 2.6, 2.62, 2.7, 2.94, 3.04], "Co": [2.53, 2.56, 2.61, 2.66]}, "guest_Voronoi_volume_A3": 14.6, "largest_move_of_the_host_A": 0.41, "guest_Bader_charge_e": 1.38, "segregation_energy_eV": -1.56}}, {"form": "off its site, on the plane, with one Co site left empty 2.9 Å away", "such_places_per_nm2": 1.12, "r²SCAN": {"site_without_the_guest": {"neighbours": "7 Si at a mean 2.35 Å and 2 Co at a mean 2.56 Å", "Voronoi_volume_A3": 11.5}, "guest_off_that_site_A": 2.87, "guest_to_neighbours_A": {"Si": [2.54, 2.57, 2.59, 2.61, 2.62, 2.66, 2.66, 2.68, 2.71, 2.72], "Co": [2.63, 2.74, 2.82, 2.83, 2.83]}, "guest_Voronoi_volume_A3": 12.6, "largest_move_of_the_host_A": 0.51, "guest_Bader_charge_e": 1.34, "segregation_energy_eV": -1.33}}, {"form": "off its site, on the plane, with one Co site left empty 2.8 Å away", "such_places_per_nm2": 1.12, "r²SCAN": {"site_without_the_guest": {"neighbours": "7 Si at a mean 2.30 Å and 2 Co at a mean 2.50 Å", "Voronoi_volume_A3": 10.7}, "guest_off_that_site_A": 2.81, "guest_to_neighbours_A": {"Si": [2.57, 2.58, 2.58, 2.58, 2.59, 2.61, 2.66, 2.67, 2.67, 2.74], "Co": [2.7, 2.77, 2.77, 2.78, 2.9]}, "guest_Voronoi_volume_A3": 12.6, "largest_move_of_the_host_A": 0.26, "guest_Bader_charge_e": 1.34, "segregation_energy_eV": -1.14}}, {"form": "off its site, on the plane, with one Co site left empty 2.6 Å away", "such_places_per_nm2": 1.12, "r²SCAN": {"site_without_the_guest": {"neighbours": "9 Si at a mean 2.43 Å", "Voronoi_volume_A3": 12.0}, "guest_off_that_site_A": 2.58, "guest_to_neighbours_A": {"Si": [2.52, 2.53, 2.53, 2.53, 2.61, 2.62, 2.63, 2.67, 2.69], "Co": [2.8, 2.84, 2.88, 2.95, 3.04]}, "guest_Voronoi_volume_A3": 13.4, "largest_move_of_the_host_A": 0.24, "guest_Bader_charge_e": 1.31, "segregation_energy_eV": -0.74}}, {"form": "off its site, on the plane, with one Co site left empty 2.6 Å away", "such_places_per_nm2": 1.12, "r²SCAN": {"site_without_the_guest": {"neighbours": "9 Si at a mean 2.47 Å", "Voronoi_volume_A3": 12.7}, "guest_off_that_site_A": 2.62, "guest_to_neighbours_A": {"Si": [2.5, 2.51, 2.53, 2.56, 2.63, 2.64, 2.64, 2.64, 2.75], "Co": [2.73, 2.86, 2.92, 2.93, 3.09]}, "guest_Voronoi_volume_A3": 13.6, "largest_move_of_the_host_A": 0.25, "guest_Bader_charge_e": 1.31, "segregation_energy_eV": -0.67}}, {"form": "off its site, 3.3 Å from the plane, with one Co site (the tightest) left empty 2.7 Å away", "such_places_per_nm2": 1.12, "r²SCAN": {"site_without_the_guest": {"neighbours": "8 Si at a mean 2.30 Å", "Voronoi_volume_A3": 10.5}, "guest_off_that_site_A": 2.66, "guest_to_neighbours_A": {"Si": [2.4, 2.42, 2.44, 2.44, 2.48, 2.56, 2.57, 2.62, 2.64], "Co": [2.69, 2.69, 2.73, 2.88]}, "guest_Voronoi_volume_A3": 11.7, "largest_move_of_the_host_A": 0.28, "guest_Bader_charge_e": 1.19, "segregation_energy_eV": 0.66}}], "lowest_form": {"segregation_energy_eV": {"r²SCAN": -1.92, "PBEsol": -1.86, "RPBE": -1.77}, "agreement": "The methods agree on the sign. In r²SCAN, PBEsol and RPBE the boundary binds the guest. They span 0.15 eV, or 8% of the largest."}, "cohesion": {"method": "The cell is parted at a weak cut, though not the weakest, by 13 Å of vacuum, with a dipole correction, and relaxed. The change in the work of separation is the guest's energy on the faces less that in its lowest form at the boundary (Rice and Wang's measure), so a positive one strengthens it and a negative one embrittles it. This is ideal brittle parting, with no plasticity, and it matters only as far as the guest gathers there. r²SCAN relaxed 6 of the potential's forms on the faces.", "lab_check": "Too few measurements could be compared to pass or fail our changes to cohesion in conducting compounds. r²SCAN had the right sign for 0 of 2 guests that mechanical tests find to strengthen NiAl's boundaries, or for 2 of 2 with the guest left where the cut finds it. No other compound was checked.", "doubts": ["Some of these results are doubtful; see the notes after them."], "with_the_guest_in_its_lowest_form_on_or_just_under_either_face": {"form": "0.7 Å beneath the outermost plane of a face that ends in Co and Si, though open to the vacuum, with one Co site left empty on the other face", "r²SCAN": {"site_without_the_guest": {"neighbours": "5 Si at a mean 2.42 Å and 3 Co at a mean 2.84 Å"}, "guest_to_neighbours_A": {"Si": [2.47, 2.51, 2.52, 2.59, 2.61, 2.7, 2.72], "Co": [2.73, 2.78, 2.85, 2.85]}, "largest_move_of_the_host_A": 0.48, "guest_Bader_charge_e": 1.34, "change_in_work_function_eV": -0.17, "segregation_energy_eV": -2.57}, "change_in_work_of_separation_eV_per_guest": {"r²SCAN": -0.64, "PBEsol": -0.85, "RPBE": -0.66}, "at_this_coverage": {"r²SCAN": {"J_m2": -0.11, "percent_of_the_clean_work": -3.4}}, "agreement": "The methods agree on the sign. In r²SCAN, PBEsol and RPBE it lowers the work of this parting, which may not be the easiest. They span 0.21 eV, or 25% of the largest."}, "with_the_guest_left_where_that_cut_finds_it": "the same form", "notes_on_the_results": {"doubts": ["In r²SCAN and RPBE, on the faces, the cell without the guest is magnetic, which may be an artefact.", "So its faces are metastable, and the value of a guest that disturbs them is unsure by up to about 0.6 eV."]}}, "structure": {"about": "The lowest form at the boundary, relaxed in r²SCAN, in Å, from the guest outwards. The boundary is normal to z.", "cell": [[10.631, 0.0, 0.0], [0.0, 8.405, 0.0], [0.0, 0.0, 24.816]], "atoms": "Ti 0.00 0.00 0.00; Si 1.47 -1.53 1.34; Si -1.50 -1.51 1.36; Si 1.45 2.03 -0.41; Si -0.04 -2.51 -0.53; Si -1.51 2.08 -0.41; Si -1.84 -0.44 -1.82; Si 1.82 -0.68 -1.80; Co -2.63 0.24 0.40; Co 2.73 0.16 0.29; Si 1.39 1.05 2.13; Si -1.40 1.07 2.17; Co 0.00 -0.64 2.84; Co -0.01 2.65 1.22; Co -0.08 -1.76 -2.55; Si 1.37 2.20 -2.78; Si -1.46 2.28 -2.79; Si 1.42 -4.07 0.49; Si -1.49 -4.06 0.50; Co -4.08 -0.21 -1.67; Si -4.02 1.86 -0.37; Si 3.94 2.04 -0.36; Si -4.03 -1.39 1.34; Si 3.96 -1.44 1.47; Si 3.36 -2.55 -1.54; Co 2.72 0.52 -3.54; Co -2.68 0.58 -3.65; Si 4.26 -0.06 -1.75; Si 3.99 1.07 2.13; Si -1.35 -2.31 3.82; Si -3.65 -2.47 -1.51; Si 1.31 -2.32 3.83; Si -4.00 1.08 2.14; Si 1.29 -1.13 -4.35; Co 2.66 -3.20 2.18; Co -2.72 -3.17 2.16; Si -1.34 -1.13 -4.39; Co 2.62 3.73 -1.48; Si -1.34 0.19 4.60; Si 1.30 0.19 4.62; Si 1.29 3.54 2.98; Si -1.34 3.56 2.97; Co -2.77 3.82 -1.48; Co 2.65 1.88 3.80; Co -2.69 1.91 3.83; Si 1.27 -3.59 -3.37; Si -1.36 -3.58 -3.36; Co -0.02 3.09 -4.27; Si 3.92 2.26 -2.78; Si -4.02 2.11 -2.76; Co 5.16 -1.98 -0.32; Si 1.32 1.37 -5.22; Si 3.99 -3.88 0.46; Si -1.33 1.39 -5.25; Si -4.09 -3.88 0.45; Si 3.99 -2.32 3.87; Si -4.02 -2.30 3.85; Si -4.03 -1.12 -4.36; Co 0.00 -0.30 -6.06; Si 3.95 -1.16 -4.49; Co 5.29 2.77 1.22; Co -0.02 -3.99 4.63; Co 5.31 -0.58 3.05; Si 4.01 3.56 3.02; Si 3.97 0.22 4.71; Si -4.04 3.56 3.00; Si -4.00 0.24 4.70; Co 5.18 -2.00 -2.80; Co 2.63 -1.48 5.50; Si 1.33 2.73 5.50; Co -2.66 -1.46 5.51; Si -1.35 2.74 5.50; Co -0.03 1.02 6.28; Co 2.57 -2.87 -5.18; Co -2.66 -2.85 -5.15; Si 3.93 -3.71 -3.59; Si -4.03 -3.72 -3.56; Si 3.97 1.35 -5.28; Si -4.02 1.37 -5.30; Si -1.34 -3.16 6.31; Si 1.33 -3.18 6.32; Si 1.27 3.87 -6.03; Si 1.26 -0.69 7.15; Si -1.33 3.90 -6.02; Si -1.35 -1.99 -6.88; Si 1.29 -2.00 -6.90; Si -1.32 -0.67 7.17; Si 3.96 2.73 5.55; Si -3.99 2.74 5.56; Co 5.28 3.03 -4.34; Co 2.61 2.21 -6.91; Co -2.66 2.23 -6.91; Si -1.35 0.52 -7.75; Si 1.29 0.53 -7.77; Co 5.30 -0.32 -6.10; Co 5.30 -4.00 4.71; Si -4.00 -3.13 6.37; Si 3.98 -3.13 6.39; Si 3.94 -2.02 -6.89; Si 3.90 -0.60 7.19; Si -3.99 -2.01 -6.88; Si 3.95 3.88 -6.07; Si -3.95 -0.60 7.20; Si -4.01 3.89 -6.05; Si 1.29 1.90 7.92; Si -1.31 1.88 7.99; Co 5.29 1.05 6.42; Co -0.02 -2.47 8.04; Co -2.62 3.62 7.24; Co 2.65 3.59 7.25; Co -0.02 -3.69 -7.73; Si 3.92 0.50 -7.74; Si -3.97 0.52 -7.74; Co 2.63 -1.18 -8.59; Si -3.91 1.87 7.98; Co -2.68 -1.17 -8.61; Co 2.44 0.20 8.86; Si -1.33 3.05 -8.58; Si 1.29 3.03 -8.60; Si 3.94 1.82 8.14; Co -2.57 0.22 8.93; Co -0.05 1.36 -9.48; Si -1.39 -1.65 9.59; Si 1.38 -1.67 9.60; Si -1.33 -2.84 -9.41; Si 1.29 -2.85 -9.43; Si 3.96 3.03 -8.59; Si -4.01 3.05 -8.56; Co 5.30 -2.22 8.12; Si 1.34 -4.12 9.05; Si -1.30 -4.14 9.06; Co 5.29 -3.68 -7.74; Co 0.06 2.45 9.78; Si 1.31 -0.32 -10.27; Si -1.41 -0.30 -10.31; Co -0.04 -0.10 10.45; Si -3.99 -3.93 8.83; Si 4.01 -3.93 8.86; Si 3.92 -1.30 9.67; Si -3.92 -1.49 9.66; Si 3.97 -2.85 -9.43; Si -4.01 -2.85 -9.42; Co 5.29 1.32 -9.37; Si 3.97 -0.36 -10.26; Si -4.03 -0.35 -10.27; Si -1.78 1.47 10.82; Si 1.78 1.31 10.87; Co -5.20 2.73 9.62; Co -2.64 3.89 -10.25; Co -0.04 -1.99 -11.12; Co 2.63 3.88 -10.29; Si 1.34 2.16 -11.11; Si -1.39 2.16 -11.15; Co 4.02 0.95 10.72; Si -4.27 0.80 10.70; Co -2.63 -2.99 10.96; Co 2.71 -3.05 10.92; Si -3.97 2.17 -10.92; Si -3.40 3.31 10.87; Si 3.96 2.13 -11.05; Si 3.64 3.23 10.90; Si -1.35 -1.13 12.04; Si 1.28 -1.17 12.04; Co 2.61 0.48 -11.95; Si 0.04 3.12 11.85; Co -2.82 0.56 -12.09; Co 5.30 -2.06 -11.20; Si -1.41 -3.60 -11.96; Si 1.40 -3.58 -11.97; Si 3.92 -1.15 12.05; Si -3.93 -1.34 12.07; Si -4.01 -3.81 -11.94; Si 4.02 -3.79 -11.95; Co -5.18 2.67 12.11"}, "notes_on_the_results": {"doubts": ["A form at the boundary that relaxed about 0.5 eV lower isn't counted, since in it the guest and another defect lie apart."]}, "run_times": ["relaxations with the learned potential PET-MAD, which propose the guest's sites, 3 runs (96 to 174 atoms): 139 to 754 s each on 16 vCPUs (AMD EPYC).", "r²SCAN relaxation, 14 runs (96 to 174 atoms): 70 to 1,320 s each on 8 vCPUs (AMD EPYC, AMD EPYC 9755, Intel Xeon).", "r²SCAN single point, with a search for lower electronic states, in the DFT code, 4 runs (96 atoms): 340 to 1,983 s each on 8 vCPUs (AMD EPYC, Intel Xeon).", "PBEsol stresses of the perfect crystal, for its lattice, in the DFT code (3 atoms): 6 s on 16 vCPUs (AMD EPYC).", "PBEsol single point, with a search for lower electronic states, in the DFT code, 2 runs (96 atoms): 176 to 219 s each on 8 vCPUs (AMD EPYC, Intel Xeon).", "RPBE stresses of the perfect crystal, for its lattice, in the DFT code (3 atoms): 6 s on 16 vCPUs (AMD EPYC).", "RPBE single point, with a search for lower electronic states, in the DFT code, 2 runs (96 atoms): 163 to 390 s each on 8 vCPUs (AMD EPYC, Intel Xeon).", "r²SCAN single point, with a search for lower electronic states, in the DFT code, 2 runs (174 atoms): 43 to 143 s each on one H200.", "r²SCAN single point, with a search for lower electronic states, in the DFT code, 8 runs (174 atoms): 897 to 1,518 s each on 16 vCPUs (AMD EPYC, Intel Xeon).", "PBEsol single point, with a search for lower electronic states, in the DFT code (174 atoms): 435 s on 16 vCPUs (AMD EPYC).", "PBEsol single point, with a search for lower electronic states, in the DFT code, 3 runs (174 atoms): 22 to 47 s each on one H100.", "RPBE single point, with a search for lower electronic states, in the DFT code (174 atoms): 347 s on 16 vCPUs (Intel Xeon).", "RPBE single point, with a search for lower electronic states, in the DFT code, 3 runs (174 atoms): 25 to 61 s each on one H100.", "r²SCAN relaxation (174 atoms): 28 s on one H200.", "r²SCAN relaxation, 9 runs (174 to 324 atoms): 19 to 55 s each on one H100.", "r²SCAN single point, with a search for lower electronic states, in the DFT code, 4 runs (174 to 324 atoms): 81 to 168 s each on one H100."]}